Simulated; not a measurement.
{"formula": "Pb(N3)Cl", "space_group": "P2_1/m", "property": "lattice thermal conductivity", "of": {"temperature_K": 300}, "method": {"name": "the phonons' Boltzmann equation with three-phonon, four-phonon and isotope scattering, and wave-like tunnelling between branches, on forces from r²SCAN", "program": "The DFT code, phono3py 4.13 and FourPhonon 1.3, with our own scripts for the force constants", "known_error": "In our tests near 300 K, some in PBEsol, crystals that were too anharmonic for this method or had imaginary modes came out at 0.3 to 4 times the measured value."}, "notes": ["The crystal is taken as perfectly ordered, and any mixing of its elements on one kind of site, as in a solid solution, would usually lower the conductivity, and greatly if their masses differ widely.", "Wavevectors q are in the reciprocal axes of the conventional cell.", "The vibrations are calculated without spin–orbit coupling, which can shift them with such heavy atoms.", "The remaining notes are on the crystal's structure and ground state.", "r²SCAN makes azides too stable beside N₂. So an azide can seem stable though the real one would release energy by giving off N₂.", "Without spin–orbit coupling, the gap in r²SCAN of a halide of Tl or Pb is typically about 10% too narrow.", "With spin–orbit coupling a gap in r²SCAN is usually too narrow, so it needn't be nearer the real one than the gap without."], "caution": "Some of these results are doubtful; see the notes after them.", "structure": {"cell": {"a": 5.416, "b": 4.248, "c": 7.599, "beta": 100.84}, "sites": [["Pb", "2e", 0.1668, 0.25, 0.2641], ["N", "2e", 0.1288, 0.25, 0.8777], ["N", "2e", 0.3435, 0.25, 0.8645], ["N", "2e", 0.5552, 0.25, 0.8555], ["Cl", "2e", 0.7384, 0.25, 0.4512]], "relaxed_in": "r²SCAN", "starting_structure": "a calculated one from the Open Quantum Materials Database"}, "values": {"conductivity_W_per_m_K": null}, "ground_state": {"method": "r²SCAN", "program": "dft", "energy_above_hull_meV_per_atom": 293, "magnetic_order": "none"}, "notes_on_the_results": {"notes": ["The conductivity isn't settled, since the calculation gives its phonons a mean width of 14.0% of their frequencies, which is too wide for the method, whose limit is 8%. That width may be the method's error, since the crystal has stiff bonds, with phonons up to 2170 cm⁻¹, and where such bonds swing, as in a molecular ion, this method can overstate four-phonon scattering. Without four-phonon scattering, whose calculated rates are unsure once they are so high, the mean width would be 7.8%. The fitted force constants give no imaginary phonon.", "The solution itself came to 0.68 W/(m K), as a mean over directions. That and the figures below may be far off, and count as no values. In our tests, crystals that were too anharmonic mostly came out at 0.4 to 0.9 times their measured conductivities, but CuI at 4 times. The force constants were fitted to the forces in 142 randomly displaced supercells, with Born charges found by perturbation theory with r²SCAN.", "By direction, the solution came to 0.79 W/(m K) along a, 0.73 along b and 0.54 along c, and its principal values are 0.53, 0.73 and 0.79. The lowest lies 2° from the normal to a and b.", "The heat capacity is 1.86 MJ/(m³ K). In displacements as large as classical thermal motion's, the cubic forces are 14% of the harmonic ones. The strongest bonds set that figure, which says little of a loosely held atom. Over all the modes, most of which carry little heat, the phonons' widths are on average 14.0% of their frequencies, and would be 7.8% without four-phonon scattering. Four-phonon collisions make 37% of the scattering of those that carry the heat.", "Half of the heat is carried by phonons below 47 cm⁻¹, and nine tenths below 152, in a spectrum that reaches 2170 and whose widest gap runs from 647 to 1364. Half is carried by free paths of over 1.1 nm, in modes that hold 5.1% of the heat capacity. Half is carried by phonons that are faster than 1.6 km/s, and half by those that live longer than 0.98 ps. These medians follow whichever modes still carry the heat, so more scattering can raise them.", "By frequency, in steps of 20 cm⁻¹ from zero, the shares of the heat are 18, 25, 17, 6, 8, 8, 6, 4, 3 and 2%, with 3% above 200. By branch, counted from the lowest at each wavevector, the first 6 carry 12, 16, 17, 10, 8 and 3%, and the other 24 together 34%.", "These are the 8 modes with the largest shares of the heat on this mesh of 1,001 wavevectors, each with its number of equivalent wavevectors, its frequency, speed and lifetime, and their joint share: branch 2 at q = (0, 0, 1/7), ×2, 13 cm⁻¹, 1.9 km/s, 32 ps, 3.1%; branch 3 at q = (0, 1/13, 0), ×2, 22 cm⁻¹, 3.5 km/s, 9.8 ps, 2.9%; branch 3 at q = (0, 0, 1/7), ×2, 19 cm⁻¹, 3.0 km/s, 9.2 ps, 2.1%; branch 1 at q = (1/11, 0, 0), ×2, 10 cm⁻¹, 1.7 km/s, 31 ps, 2.0%; branch 3 at q = (1/11, 1/13, 0), ×4, 29 cm⁻¹, 3.2 km/s, 3.5 ps, 1.5%; branch 1 at q = (0, 1/13, 0), ×2, 10 cm⁻¹, 1.7 km/s, 19 ps, 1.4%; branch 3 at q = (1/11, 0, 0), ×2, 21 cm⁻¹, 3.6 km/s, 4.9 ps, 1.4%; branch 2 at q = (1/11, 1/13, 0), ×4, 17 cm⁻¹, 1.9 km/s, 8.6 ps, 1.2%. The modes nearest Γ also stand for the longer waves that the mesh misses, so their shares, and those of the lowest frequencies, depend on the mesh. The four-phonon rates are sampled at random, so the lifetime and share of a mode that is scattered mostly that way can be far off.", "It would be 41% higher without four-phonon scattering, the same with one isotope of each element, and 1% lower by relaxation times, which treat every collision as resisting the flow. Tunnelling between modes gives 45% of it, or 0.31 W/(m K), which is left out of the shares of the heat above. Our own correction for the longest sound waves, which phono3py's mesh samples poorly, gives 6% of the conductivity. In grains of 100 nm, whose walls scatter every phonon, it is 0.66 W/(m K), or 97% as much. That includes 0.31 W/(m K) of tunnelling, which was calculated again with the walls' scattering added to the modes' widths. Of the heat in those grains, tunnelling aside, half is carried below 51 cm⁻¹ and nine tenths below 155, and the lowest three branches carry 41%. With tunnelling, the conductivity within such a grain is 0.77 W/(m K) along a, 0.70 along b and 0.51 along c. Tunnelling isn't calculated again for the mean values without four-phonon scattering and with one isotope of each element, but is held at 0.31 W/(m K).", "By the fitted force constants, the lowest optical mode at Γ is 31 cm⁻¹, moving the atoms mostly along b, with 100% of its kinetic energy on Pb; and the lowest mode of the waves that double the cell, at q = (1/2, 0, 1/2), is 21 cm⁻¹, moving the atoms mostly along b, with 100% of its kinetic energy on Pb. Under 40 cm⁻¹ the fit can be off by tens of cm⁻¹, and can hide a weak instability. A mode can be low because its atoms are heavy, so these shares needn't show which atom is held most loosely.", "At 300 K its phonons are strongly damped. Heat then also shifts their frequencies, which is left out, and can change the value by a third or more. The widths and the four-phonon share may be too high, and the conductivity too low, since the crystal has stiff bonds, with phonons up to 2170 cm⁻¹, and where such bonds swing, as in a molecular ion, this method can overstate four-phonon scattering.", "A separate calculation of its harmonic spectrum, by frozen waves, found no imaginary mode at its own wavevectors."]}, "run_times": {"this_property": ["Drawing of randomly displaced supercells: 1 s on 4 vCPUs (Intel Xeon).", "r²SCAN single point, 120 runs: from 7 s (30 atoms, 6 k-points) to 24 s (50 atoms, 6 k-points) on 4 vCPUs (Intel Xeon), summing to 31 min.", "r²SCAN single point, 26 runs (50 atoms): from 4 s to 18 s (both of those: 2×2×2 k-mesh) on 16 vCPUs, summing to 3.4 min.", "r²SCAN DFPT permittivity and Born charges with their ground state (10 atoms, 60 k-points, further k-points of its own for the field's response): 7 s on 16 vCPUs (AMD EPYC).", "phono3py and FourPhonon, phonon Boltzmann transport with three-phonon scattering and randomly sampled four-phonon processes, after a fit of force constants to given forces (10 atoms, 1,001 three-phonon q-points): 4.5 min on 16 vCPUs (AMD EPYC).", "Together these used 4.2 vCPU-hours."]}}